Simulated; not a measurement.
{"formula": "BaMgNiF6", "space_group": "P-31c", "property": "refractive index and optical absorption", "method": {"name": "r²SCAN+U by independent particles, moved to HSE06's gap, without excitons, local fields, phonons or spin–orbit coupling", "program": "dft", "known_error": "We have no test on magnets, and in our tests on 54 other crystals with direct gaps over 1.2 eV, it missed the refractive index measured below the gap by 3% on average."}, "notes": ["In a magnet one shift for all transitions is crude, and those within an ion's own shell, which colour many such crystals, are missing.", "The onsets share the error of HSE06's gap. In our tests on 44 magnetic insulators of 3d metals, HSE06 missed the measured gap, mostly an edge of absorption, by 0.7 eV on average, and was usually too wide.", "The remaining notes are on the crystal's structure and ground state.", "In our tests on five chlorides and bromides, the gap in r²SCAN with a U was up to 1.5 eV too narrow. We have tested no fluoride, whose gap may be several eV too narrow.", "r²SCAN+U can choose the wrong magnetic order, or give one to a crystal that really has none."], "caution": "The crystal's structure or ground state is in some doubt; see the notes after the results.", "structure": {"cell": {"a": 5.296, "c": 11.162}, "sites": [["Ba", "2b", 0, 0, 0], ["Mg", "2c", "1/3", "2/3", 0.25], ["Ni", "2d", "2/3", "1/3", 0.25], ["F", "12i", 0.0032, 0.3791, 0.1502]], "relaxed_in": "r²SCAN+U (U = 2.4 eV on Ni)", "starting_structure": "a calculated one from the Alexandria database"}, "values": {"refractive_index_at_long_wavelengths": 1.45, "electronic_permittivity": 2.11, "refractive_index_at_589_nm": 1.46, "birefringence_at_long_wavelengths": 0.003, "birefringence_at_589_nm": 0.003, "abbe_number": 88, "onset_of_direct_absorption_at_1_per_μm_eV": 6.6, "onset_above_band_gap_eV": 0.03, "onset_of_direct_absorption_at_10_per_μm_eV": 8.25, "direct_absorption_at_589_nm_per_μm": 0, "efficiency_of_an_ideal_solar_cell_0.5_μm_thick_by_direct_absorption_percent": 0.0}, "ground_state": {"method": "r²SCAN+U", "program": "dft", "energy_above_hull_meV_per_atom": 28, "magnetic_order": "ferromagnetic", "kind_of_order_is_decided_in_this_method": false}, "notes_on_the_results": {"notes": ["Every transition is moved up by 1.09 eV, which makes the least direct gap 6.57 eV, as in HSE06. That is also its band gap.", "The transition across r²SCAN+U's least direct gap, at M, is weak: its Kane energy 2|p|²/m is 0.02 eV, as a mean over polarisations (0.02 across c and 0.04 along c). That is summed over the 2 transitions within about 0.03 eV of the lowest. No transition at that point up to 3.0 eV higher has a mean Kane energy of 1 eV.", "The polarisations' onsets lie close together: their spread, from where one reaches 1 per μm to where all do, is 0.06 eV.", "Up to 14 eV, the mean ε₂, smoothed, has peaks of 0.79 at 8.4 eV, 1.1 at 10.1 eV, 1.6 at 11.2 eV and 1.7 at 13.4 eV.", "The remaining notes are on the crystal's structure and ground state.", "The magnetic order is undecided, since the lowest states are too close to rank with confidence."]}, "run_times": {"this_property": ["HSE06 single point with band energies (18 atoms, 32 k-points, bands at 2 k-points, spin-polarised): 63 s on 16 vCPUs (AMD EPYC).", "r²SCAN+U single point with independent-particle optics, 2 runs (18 atoms, 196 k-points, spin-polarised): 30 s (1 k-point for the optics, 56 empty bands) and 9.2 min (77 empty bands) on 16 vCPUs (AMD EPYC).", "Together these used 2.9 vCPU-hours."]}}